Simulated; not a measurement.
{"title": "Dissociative adsorption, on bare α-Al₂O₃(0001): SiH₂Cl₂ dissociates at its bond to Cl", "sort": "dissociative adsorption", "process": "Steps of this sort occur in chemical vapour and atomic layer deposition. These molecules and this surface are one of many combinations that were calculated for comparison, and need not be a working process.", "equation": "SiH₂Cl₂ → SiH₂Cl* + Cl*", "notation": "A star marks what is bound to the surface.", "surface": "bare α-Al₂O₃(0001)", "molecules": ["SiH₂Cl₂, dichlorosilane (DCS)"], "series": [{"series": "on several surfaces: SiH₂Cl₂ dissociates at its bond to Cl", "what_changes": "the surface", "here": "bare α-Al₂O₃(0001)"}, {"series": "on bare α-Al₂O₃(0001): SiH₂L₂ dissociates at its bond to L", "what_changes": "the ligand L", "here": "Cl"}, {"series": "on bare α-Al₂O₃(0001): a precursor of Si dissociates at its bond to Cl", "what_changes": "the rest of the precursor", "here": "SiH₂Cl₂"}], "method": {"slab": "The slab was cut from the bulk crystal, with 4 Al–O₃–Al layers, of which the lowest is held. Its back is bare and relaxed. The cell has r²SCAN+rVV10's own lattice constants. For this record DFT relaxed all but the 35 held atoms of the slab's 140 (Al₅₆O₈₄), in a periodic cell of 12.58 by 12.58 Å at 120° (1.37 nm²) that is 25 Å high. Any DFT that went into making the slab beforehand, as for its lattice constants, was done in our DFT code, another plane-wave PAW code.", "dft": "Plane-wave PAW DFT in VASP 6.6.1, with a cutoff of 500 eV, the Γ point alone, Gaussian smearing of 0.01 eV and a dipole correction. Each gas is one molecule in a box, at the same cutoff. The PAW datasets are VASP's Al, Cl_h, H_GW, O_GW_new and Si, whose projectors are applied in real space on slabs. Structures were converged on r²SCAN+rVV10's own forces, to 0.03 eV/Å unless a doubt says otherwise, by our optimiser, in which a learned potential only chooses the next point. Each energy is then a single point from a fresh start, with its total moment held at a whole number. Where a closed shell on a slab had orbitals that polarise easily, or a narrow gap, a start with opposed moments was tried too, and a triplet if that won, if the gap was narrow or, in r²SCAN+rVV10, if one atom had filled and empty levels close together. A molecule with a small gap was tried at other total moments. Other methods began from r²SCAN+rVV10's moments, and on a slab kept an open shell's total. The lowest state is given, and that search can miss a lower one. The values in HSE06-D3(BJ), rev-vdW-DF2 and RPBE are such single points on r²SCAN+rVV10's structures, and not those methods' own minima or saddles. RPBE has no dispersion term, so can put a state that dispersion binds, as it does a large adsorbed molecule, far too high. Short launches in RPBE start each run, seed its spins, and print the charges of r²SCAN+rVV10's orbitals, which they then hold still. Their energies and forces, of which VASP can warn, aren't used.", "search": "Paths were searched with the potential PET-MAD (PET-MAD-S 1.6, learned from r²SCAN without spin), with D3(BJ) added. From 6 choices of reacting atoms it relaxed 203 poses with the bonds half made, tried to climb from 22 of them to saddles, and drove the bonds from 20 other starts, and found 20 paths, repeats included. The choices were of these sorts: with the molecule's Si brought to an O atom bonded to three Al, and its Cl to an Al atom bonded to three O, across the bond between those; with the molecule's Si brought to an O atom bonded to three Al, and its Cl to an Al atom bonded to three O. A second learned potential made 134 further searches for saddles and relaxed 200 poses of the adsorbed gas. 5 of the lowest paths were then tried in DFT. The record gives one that runs downhill from the gas if there is one, and otherwise the lowest, preferring those without side reactions. Each saddle has a negative curvature in DFT, and was followed down on both sides. A lower path, or another reaction altogether, may exist. Any barrier between the gas and the path's start wasn't searched for in DFT.", "zero_point_terms": "They are harmonic, from the vibrations of 11 atoms at and around the reacting bonds, with all the others held. Each is for r²SCAN+rVV10's own states, and needn't suit a method whose value is between others. DFT's are from central differences of 0.03 Å, which soften the turning of an X–H, so that a free H₂'s or HF's reads up to about 200i cm⁻¹. "}, "known_errors": ["This sort of step missed our check against measurements. Against 2 measured activation energies of water's and methanol's sticking on Si(001), with zero-point terms added, r²SCAN+rVV10 was off by 0.45 eV on average (123% of their mean size), and too low in each. On the same structures the error was 0.27 eV (74%) in HSE06-D3(BJ), 0.33 eV (92%) in rev-vdW-DF2, 0.15 eV (40%) in RPBE. An apparent activation energy of sticking is only a rough measure of the saddle's energy from the gas. No precursor was checked. These checks, and any counts of repeated searches, are from calculations in our DFT code, another code. On our DFT code's structures for 81 cases, VASP's barriers and energies differed from that code's by a mean 0.016 eV in r²SCAN+rVV10 (1.4% of their mean size), by 0.009 eV or less in HSE06-D3(BJ) and RPBE (under 1%), and by 0.031 eV in rev-vdW-DF2 (3%). In the 38 quickest of 64 cases that were repeated whole, r²SCAN+rVV10's values differed by a median 0.013 eV (1%). But three of those searches ended with another path or site, and had values up to fourfold, or 1.5 eV, apart.", "In 97 random steps of this kind, searched with one potential, a second search with twice the tries found a path more than 0.1 eV lower, or one with no barrier, in 16, where barriers averaged 0.9 eV. Three slower ones hadn't ended, and neither search can find a mechanism that wasn't among its routes.", "In our DFT code, a finer k-mesh moved barriers and reaction energies by under 0.01 eV on average (under 1%), and by 0.17 eV at most.", "Energies are electronic ones, extrapolated to no smearing, with no zero-point, thermal or entropy terms and no spin–orbit coupling. They hold for this slab and coverage, and the slab's size wasn't varied for this case."], "reacting_bonds": {"site_and_mechanism": "with the molecule's Si brought to an O atom bonded to three Al, and its Cl to an Al atom bonded to three O, across the bond between those", "bonds_to_form": ["Si141–O125", "Cl145–Al138"], "bonds_to_break": ["Si141–Cl145"], "bonds_free_to_break_or_stay": ["O125–Al138"]}, "outcome": "One saddle was found on the path.", "values": [{"quantity": "barrier", "definition": "The energy of the saddle less that of the adsorbed complex. The path itself starts 0.04 eV above the latter, and no barrier between those two was calculated.", "eV": {"r²SCAN+rVV10": 0.22, "HSE06-D3(BJ)": 0.21, "rev-vdW-DF2": 0.16, "RPBE": 0.19}, "agreement": "The slab's 3 methods with dispersion span 0.06 eV, or 27% of r²SCAN+rVV10's value.", "zero_point_term_to_add_eV": {"r²SCAN+rVV10": 0.0}}, {"quantity": "saddle's energy from the gas", "definition": "The energy of the saddle less that of the reactants apart. It's negative where the saddle lies below the gas's level.", "eV": {"r²SCAN+rVV10": -0.73, "HSE06-D3(BJ)": -0.88, "rev-vdW-DF2": -0.71, "RPBE": 0.2}, "agreement": "The slab's 3 methods with dispersion agree on the sign, and span 0.17 eV, or 23% of r²SCAN+rVV10's value. RPBE, without dispersion, has the opposite sign to r²SCAN+rVV10.", "zero_point_term_to_add_eV": {"r²SCAN+rVV10": 0.02}}, {"quantity": "reverse barrier", "definition": "The energy of the saddle less that of the path's end.", "eV": {"r²SCAN+rVV10": 1.19, "HSE06-D3(BJ)": 1.14, "rev-vdW-DF2": 1.09, "RPBE": 1.15}, "agreement": "The slab's 3 methods with dispersion span 0.10 eV, or 8% of r²SCAN+rVV10's value.", "zero_point_term_to_add_eV": {"r²SCAN+rVV10": -0.02}}, {"quantity": "adsorption energy", "definition": "The energy of the adsorbed complex less that of the reactants apart. It's negative where the gas binds, before it reacts. Places near the reacting sites were searched, and DFT also began from the lowest pose of a separate search over the whole face.", "eV": {"r²SCAN+rVV10": -0.95, "HSE06-D3(BJ)": -1.09, "rev-vdW-DF2": -0.87, "RPBE": 0.01}, "agreement": "The slab's 3 methods with dispersion agree on the sign, and span 0.22 eV, or 23% of r²SCAN+rVV10's value.", "zero_point_term_to_add_eV": {"r²SCAN+rVV10": 0.03}}, {"quantity": "reaction energy", "definition": "The energy of the path's end less that of the reactants apart. It's negative where the step releases energy. The product is the minimum in which this path ends, and may not be the lowest.", "eV": {"r²SCAN+rVV10": -1.93, "HSE06-D3(BJ)": -2.02, "rev-vdW-DF2": -1.79, "RPBE": -0.95}, "agreement": "The slab's 3 methods with dispersion agree on the sign, and span 0.23 eV, or 12% of r²SCAN+rVV10's value. RPBE, without dispersion, has the same sign as r²SCAN+rVV10.", "zero_point_term_to_add_eV": {"r²SCAN+rVV10": 0.04}}, {"quantity": "reaction energy to the lowest product found", "definition": "The same equation's energy, to the lowest product of a separate search over sites and conformers, which a learned potential proposed and DFT relaxed. No path to that product was calculated. This case's series take this value. Its route or site, before it relaxed: with the molecule's Si brought to an O atom bonded to three Al, and its Cl to an Al atom bonded to three O. In it O125 is bonded to Si141, Al138, Al111 and Al104; Al134 is bonded to O121, O113, O132 and Cl144; Si141 is bonded to H143, H142, O125 and Cl145; Cl144 is bonded to Al134. The surface has also rebuilt (O82–Al138, O89–Al138 and O97–Al138 formed), which the value includes.", "eV": {"r²SCAN+rVV10": -2.44, "HSE06-D3(BJ)": -2.58, "rev-vdW-DF2": -2.25, "RPBE": -1.27}, "agreement": "The slab's 3 methods with dispersion agree on the sign, and span 0.33 eV, or 14% of r²SCAN+rVV10's value. RPBE, without dispersion, has the same sign as r²SCAN+rVV10."}], "rate_constants": {"about": "log₁₀ of rates in s⁻¹ over one saddle at one site, by harmonic transition-state theory. Each takes its method's energies, and r²SCAN+rVV10's quantum vibrations of the atoms that the zero-point terms cover, with those under 50 cm⁻¹ raised to that. The spread is that of the methods with dispersion. It isn't the whole error, since tunnelling, other paths, anharmonic motion and the other atoms' entropy are left out. None is given where a barrier is too low for the theory, or from a molecule that the method binds by under 3kT. They haven't been checked against measurements, and aren't rates of growth or etching.", "tables": [{"of": "From the adsorbed complex over the saddle. The molecule can desorb instead, so this doesn't rank gases by how readily they react.", "rates": [{"celsius": 100, "log10_per_second": {"r²SCAN+rVV10": 9.3, "HSE06-D3(BJ)": 9.3, "rev-vdW-DF2": 10.0, "RPBE": null}, "spread_in_decades": 0.7}, {"celsius": 200, "log10_per_second": {"r²SCAN+rVV10": 9.9, "HSE06-D3(BJ)": 9.9, "rev-vdW-DF2": 10.4, "RPBE": null}, "spread_in_decades": 0.5}, {"celsius": 300, "log10_per_second": {"r²SCAN+rVV10": 10.3, "HSE06-D3(BJ)": 10.3, "rev-vdW-DF2": 10.7, "RPBE": null}, "spread_in_decades": 0.4}, {"celsius": 400, "log10_per_second": {"r²SCAN+rVV10": 10.6, "HSE06-D3(BJ)": 10.6, "rev-vdW-DF2": 11.0, "RPBE": null}, "spread_in_decades": 0.4}]}, {"of": "Backwards from the path's end over the saddle.", "rates": [{"celsius": 100, "log10_per_second": {"r²SCAN+rVV10": -3.5, "HSE06-D3(BJ)": -2.8, "rev-vdW-DF2": -2.0, "RPBE": -2.9}, "spread_in_decades": 1.5}, {"celsius": 200, "log10_per_second": {"r²SCAN+rVV10": -0.1, "HSE06-D3(BJ)": 0.5, "rev-vdW-DF2": 1.0, "RPBE": 0.4}, "spread_in_decades": 1.1}, {"celsius": 300, "log10_per_second": {"r²SCAN+rVV10": 2.1, "HSE06-D3(BJ)": 2.6, "rev-vdW-DF2": 3.1, "RPBE": 2.5}, "spread_in_decades": 1.0}, {"celsius": 400, "log10_per_second": {"r²SCAN+rVV10": 3.7, "HSE06-D3(BJ)": 4.1, "rev-vdW-DF2": 4.5, "RPBE": 4.0}, "spread_in_decades": 0.8}]}]}, "notes": ["HSE06-D3(BJ)'s exact exchange is on VASP's coarser grid (PRECFOCK = Fast). "], "states": {"about": "All of these are r²SCAN+rVV10's, unless a key names another method. An atom's number is its place in the cell, and a bonded neighbour is any atom within about 1.3 times the sum of the covalent radii, which at a saddle can be a mere contact. Energies count from the surface before the step, with any arriving gas far away. An imaginary wavenumber is from DFT's curvature along a direction that the optimiser's model gave, so its size is roughly a lower limit. Stiff vibrations are the harmonic ones above 1300 cm⁻¹, of the atoms around the reacting bonds alone. A slab's gap and edges are those of the whole thin slab at its k-points, surface states and underside included, so they aren't the material's own. Where a molecule has no bound empty level, its LUMO is a state of its box. The dipole is the whole cell's, and is positive where its positive end is on top. Bader's charges are from VASP's smooth valence density, in basins that critic2 found, and in tests lay up to 0.23 e from those of our DFT code (about 6% of Si's, and 10% of H's). ", "in_order": [{"state": "the surface before the step", "is": "a minimum", "lengths_Å": {"O125–Al138": 1.69}, "bonded_neighbours_Å": {"O125": "Al138 1.69, Al111 1.80, Al104 1.89", "Al138": "O117 1.69, O129 1.69, O125 1.69, Al75 3.17"}, "bader_charges_e": {"O125": -1.64, "Al138": 2.45}, "gap_eV": {"r²SCAN+rVV10": 5.36, "HSE06-D3(BJ)": 6.16}, "band_edges_from_the_vacuum_eV": {"r²SCAN+rVV10": {"highest_filled": -6.7, "lowest_empty": -1.34}, "HSE06-D3(BJ)": {"highest_filled": -7.44, "lowest_empty": -1.28}}, "dipole_e_Å": -0.02}, {"state": "the arriving gas", "is": "a molecule of SiH₂Cl₂", "lengths_Å": {"Si141–Cl145": 2.04}, "stiff_vibrations_per_cm": [2263, 2276], "bonded_neighbours_Å": {"Si141": "H142 1.47, H143 1.47, Cl144 2.04, Cl145 2.04", "Cl145": "Si141 2.04"}, "bader_charges_e": {"Si141": 2.75, "Cl145": -0.75}, "homo_lumo_gap_eV": {"r²SCAN+rVV10": 7.39, "HSE06-D3(BJ)": 8.03}}, {"state": "the adsorbed complex", "is": "a minimum off the path, the lowest that was found with the gas whole, which may lie at another site", "energy_eV": -0.95, "lengths_Å": {"Si141–Cl145": 2.1, "Cl145–Al140": 2.49, "Cl144–Al134": 2.56}, "stiff_vibrations_per_cm": [2263, 2326], "bonded_neighbours_Å": {"Al134": "O132 1.70, O113 1.70, O121 1.70, Cl144 2.56", "Al140": "O131 1.70, O119 1.70, O120 1.71, Cl145 2.49", "Si141": "H143 1.46, H142 1.47, Cl144 2.09, Cl145 2.10", "Cl144": "Si141 2.09, Al134 2.56", "Cl145": "Si141 2.10, Al140 2.49"}, "bader_charges_e": {"Al134": 2.46, "Al140": 2.46, "Si141": 2.67, "Cl144": -0.76, "Cl145": -0.77, "sum over the atoms from the gas": 0.0}, "gap_eV": {"r²SCAN+rVV10": 4.53, "HSE06-D3(BJ)": 5.52}, "dipole_e_Å": 0.36, "other_bonds_since_the_reactants": "Al134–Cl144 and Al140–Cl145 formed"}, {"state": "the path's start", "is": "a minimum", "energy_eV": -0.91, "lengths_Å": {"Si141–O125": 2.84, "Cl145–Al138": 2.37, "Si141–Cl145": 2.13, "O125–Al138": 1.72}}, {"state": "the saddle", "is": "a saddle", "energy_eV": -0.73, "lengths_Å": {"Si141–O125": 2.12, "Cl145–Al138": 2.28, "Si141–Cl145": 2.19, "O125–Al138": 1.78}, "angles_deg": {"Cl145–Si141–O125": 82, "Al138–O125–Si141": 101, "Si141–Cl145–Al138": 84, "O125–Al138–Cl145": 88}, "stiff_vibrations_per_cm": [2152, 2411], "bonded_neighbours_Å": {"O125": "Al138 1.78, Al111 1.90, Al104 2.06, Si141 2.12", "Al138": "O129 1.70, O117 1.70, O125 1.78, Cl145 2.28", "Si141": "H142 1.45, H143 1.48, O125 2.12, Cl144 2.13, Cl145 2.19", "Cl145": "Si141 2.19, Al138 2.28"}, "bader_charges_e": {"O125": -1.64, "Al138": 2.46, "Si141": 2.73, "Cl145": -0.77, "sum over the atoms from the gas": -0.06}, "gap_eV": {"r²SCAN+rVV10": 4.81, "HSE06-D3(BJ)": 5.84}, "dipole_e_Å": -0.38}, {"state": "the path's end", "is": "a minimum", "energy_eV": -1.93, "lengths_Å": {"Si141–O125": 1.65, "Cl145–Al138": 2.13, "Si141–Cl145": 3.13, "O125–Al138": 1.89}, "stiff_vibrations_per_cm": [1966, 2327], "bonded_neighbours_Å": {"O125": "Si141 1.65, Al138 1.89, Al111 2.05", "Al138": "O129 1.71, O117 1.72, O125 1.89, Cl145 2.13", "Si141": "H142 1.46, H143 1.53, O125 1.65, Cl144 2.04, Al139 2.88", "Cl145": "Al138 2.13"}, "bader_charges_e": {"O125": -1.66, "Al138": 2.46, "Si141": 2.86, "Cl145": -0.81, "sum over the atoms from the gas": -0.04}, "gap_eV": {"r²SCAN+rVV10": 5.16, "HSE06-D3(BJ)": 6.02}, "dipole_e_Å": -0.35, "other_bonds_since_the_reactants": "Al139–Si141 and Al139–H143 formed, and Al104–O125 parted"}]}, "structures": {"about": "Positions in Å of the reacting groups and the atoms that hold them, with the vacuum along +z. The slab is periodic in its plane, so two bonded atoms may be printed a cell apart. The minima and saddles are r²SCAN+rVV10's.", "the path's start": "Al104 10.78 2.06 11.47; Al111 8.10 1.54 11.75; O117 11.43 -1.10 12.60; O125 9.62 1.12 12.64; O129 8.59 -1.58 12.60; Al138 9.87 -0.54 13.01; Al139 8.98 4.16 12.61; Si141 9.92 1.79 15.38; H142 11.21 2.09 14.78; H143 8.68 2.36 14.85; Cl144 9.99 2.23 17.38; Cl145 9.74 -0.34 15.37", "the saddle": "Al104 10.81 2.09 11.42; Al111 8.09 1.55 11.75; O117 11.41 -1.09 12.60; O125 9.62 1.17 12.82; O129 8.59 -1.58 12.58; Al138 9.86 -0.57 13.07; Al139 8.97 4.15 12.86; Si141 9.92 1.89 14.78; H142 11.35 1.96 14.55; H143 8.83 2.84 14.44; Cl144 9.88 2.51 16.82; Cl145 9.52 -0.20 15.30", "the path's end": "Al104 10.87 2.15 11.28; Al111 8.05 1.52 11.75; O117 11.36 -1.08 12.56; O125 9.42 1.05 13.20; O129 8.58 -1.58 12.59; Al138 9.88 -0.77 13.37; Al139 8.98 4.14 12.90; Si141 9.35 1.87 14.63; H142 10.58 1.77 15.41; H143 9.17 3.39 14.55; Cl144 7.66 1.47 15.70; Cl145 10.01 -1.07 15.48"}, "run_times": ["search for the step's paths with the learned potential PET-MAD and D3(BJ) (145 atoms): 6,271 s on 16 vCPUs (AMD EPYC).", "first guesses at the step's saddles with the learned potential PET-MAD and D3(BJ) (145 atoms): 538 s on 16 vCPUs (AMD EPYC).", "searches for saddles and their ends with a learned potential, and not DFT, 3 runs (145 atoms): 21 to 49 s each on one shared H100.", "turning groups about their bonds, with no energies: 3 s on 4 vCPUs (AMD EPYC).", "relaxations with a learned potential, and not DFT, 2 runs (145 atoms): 14 to 57 s each on one shared H100.", "checks of the proposed structures with the learned potential PET-MAD and D3(BJ), 2 runs (145 atoms): 32 to 801 s each on 8 vCPUs (AMD EPYC).", "r²SCAN+rVV10 relaxation in VASP, with the learned potential PET-MAD choosing the steps, 8 runs (140 to 145 atoms): 303 to 2,081 s each on 32 vCPUs (AMD EPYC).", "r²SCAN+rVV10 single point in VASP, after a rough start in RPBE, 11 runs (140 to 145 atoms): 270 to 549 s each on 32 vCPUs (AMD EPYC, Intel Xeon).", "r²SCAN+rVV10 relaxation of a molecule in VASP, with the learned potential PET-MAD choosing the steps (5 atoms): 144 s on 8 vCPUs (AMD EPYC).", "r²SCAN+rVV10 single point of a molecule in VASP, after a rough start in RPBE (5 atoms): 125 s on 8 vCPUs (AMD EPYC).", "r²SCAN+rVV10 search for saddles and their ends in VASP, with the learned potential PET-MAD choosing the steps (145 atoms): 5,807 s on 32 vCPUs (Intel Xeon).", "search for the lowest product with the learned potential PET-MAD and D3(BJ) (145 atoms): 524 s on 16 vCPUs (AMD EPYC).", "rev-vdW-DF2 single point in VASP, after a rough start in RPBE, 5 runs (140 to 145 atoms): 240 to 353 s each on 16 vCPUs (AMD EPYC, Intel Xeon).", "RPBE single point in VASP, after a rough start in RPBE, 5 runs (140 to 145 atoms): 201 to 343 s each on 16 vCPUs (AMD EPYC, Intel Xeon).", "HSE06-D3(BJ) single point in VASP, after a rough start in RPBE, 5 runs (140 to 145 atoms): 530 to 817 s each on 32 vCPUs (AMD EPYC, Intel Xeon).", "rev-vdW-DF2 single point of a molecule in VASP, after a rough start in RPBE (5 atoms): 38 s on 8 vCPUs (AMD EPYC).", "RPBE single point of a molecule in VASP, after a rough start in RPBE (5 atoms): 23 s on 8 vCPUs (AMD EPYC).", "HSE06-D3(BJ) single point of a molecule in VASP, after a rough start in RPBE (5 atoms): 33 s on 8 vCPUs (AMD EPYC).", "r²SCAN+rVV10 force constants by finite differences in VASP, 4 runs (140 to 145 atoms): 3,448 to 25,202 s each on 32 vCPUs (AMD EPYC, Intel Xeon).", "r²SCAN+rVV10 force constants by finite differences in VASP (5 atoms): 984 s on 8 vCPUs (Intel Xeon)."]}